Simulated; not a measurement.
{"formula": "Ce3AgS6", "space_group": "Cmc2_1", "property": "band gap", "method": {"name": "HSE06, without phonons or spin–orbit coupling", "program": "dft", "known_error": "We have no test on such magnets, and in our tests on 44 magnetic insulators of 3d metals HSE06 missed the measured gap by 0.7 eV on average."}, "notes": ["HSE06's band edges were sought on its k-mesh, at points where the ground state's bands lie at or near their edges, and where its own levels pointed to a narrower gap. So a place that symmetry doesn't fix is usually taken from those bands, and is only rough.", "Coordinates of k are in the reciprocal axes of the conventional cell.", "The remaining notes are on the crystal's structure and ground state.", "r²SCAN leaves the 4f electron of trivalent Ce at the Fermi level, which can make an insulator a metal. A partly filled 4f shell has several states in r²SCAN, and a calculation can end in one that is up to 0.1 eV per atom above the lowest.", "r²SCAN can choose the wrong magnetic order, or give one to a crystal that really has none."], "caution": "The crystal's structure or ground state is in some doubt; see the notes after the results.", "values": {"band_gap_eV": 0.22, "gap_type": "indirect", "valence_top_at": "Γ", "conduction_bottom_at": "near k = (0.54, 0, 0)", "least_direct_gap_eV": 0.26, "least_direct_gap_at": "near k = (0.54, 0, 0)", "sizes_of_the_largest_moments_within_atomic_spheres_μB": {"Ce": 0.69, "S": 0.13}}, "structure": {"cell": {"a": 10.802, "b": 13.33, "c": 6.68}, "sites": [["Ag", "4a", 0, 0.1979, 0], ["Ce", "4a", 0, 0.3922, 0.3776], ["Ce", "8b", 0.1795, 0.1032, 0.4666], ["S", "4a", 0, 0.0267, 0.1772], ["S", "4a", 0, 0.2277, 0.631], ["S", "8b", 0.1596, 0.4716, 0.669], ["S", "8b", 0.1767, 0.273, 0.2084]], "relaxed_in": "r²SCAN", "starting_structure": "a calculated one from the Alexandria database"}, "ground_state": {"method": "r²SCAN", "program": "dft", "energy_above_hull_meV_per_atom": 17, "band_gap_eV": 0.17, "magnetic_order": "antiferromagnetic", "kind_of_order_is_decided_in_this_method": false}, "notes_on_the_results": {"notes": ["The remaining notes are on the crystal's structure and ground state.", "The magnetic order is undecided, since the lowest states are too close to rank with confidence."]}, "run_times": {"this_property": ["HSE06 single point with band energies, 5 runs (20 atoms, 3×3×3 k-mesh, spin-polarised): from 49 min (bands at 7 k-points) to 71 min (bands at 14 k-points) on 16 vCPUs (Intel Xeon), summing to 5.1 h.", "HSE06 single point with band energies (20 atoms, 3×3×3 k-mesh, bands at 7 k-points, spin-polarised): 38 min on 32 vCPUs (Intel Xeon).", "PBEsol+U single point, with its SCF unconverged, 2 runs (20 atoms, 8 k-points, spin-polarised): 12 to 18 min each on 4 vCPUs (Intel Xeon).", "PBEsol+U single point (20 atoms, 8 k-points, spin-polarised): 8.6 min on 16 vCPUs (Intel Xeon).", "PBEsol+U single point (20 atoms, 8 k-points, spin-polarised): 9.6 min on 4 vCPUs (Intel Xeon).", "PBEsol+U search for the lowest filling of the orbitals (20 atoms, 8 k-points, spin-polarised, light settings): 6.1 min on 16 vCPUs (Intel Xeon).", "Together these used 109 vCPU-hours."]}}